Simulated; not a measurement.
{"formula": "Sr2PtZrO6", "space_group": "Fm-3m", "property": "refractive index and optical absorption", "method": {"name": "r²SCAN by independent particles, moved to HSE06's gap, without excitons, local fields, phonons or spin–orbit coupling", "program": "dft", "known_error": "In our tests on 54 crystals with direct gaps over 1.2 eV, it missed the refractive index measured below the gap by 3% on average, while Abbe numbers were about a quarter too high, and absorption near the edge was often only half the measured."}, "notes": ["If p, d or f levels of Pt form a band edge, spin–orbit coupling mixes them, which can brighten a weak or forbidden transition, though not one that parity forbids.", "If this gap lies between the filled and the empty d levels of Pt, excitations within that shell can absorb light far below it.", "The onsets share the error of HSE06's gap. We have no test on such crystals, and in our tests on nine compounds of Pd, Pt or Ir without moments, none an oxide, fluoride or chloride, HSE06 missed the measured gap by 0.3 eV on average, either way.", "The remaining notes are on the crystal's structure and ground state.", "In our tests on compounds of Rh, Ir, Pd, Pt or Au with oxygen or a halogen, the gap in r²SCAN was typically 30 to 50% narrower than HSE06's, which may itself be too wide.", "With spin–orbit coupling a gap in r²SCAN is usually too narrow, so it needn't be nearer the real one than the gap without."], "caution": "Some of these results are doubtful; see the notes after them.", "values": {"refractive_index_at_long_wavelengths": 2.13, "electronic_permittivity": 4.56, "refractive_index_at_589_nm": 2.19, "abbe_number": 30, "onset_of_direct_absorption_at_1_per_μm_eV": 4.21, "onset_above_band_gap_eV": 0.63, "onset_of_direct_absorption_at_10_per_μm_eV": 5.01, "direct_absorption_at_589_nm_per_μm": 0, "efficiency_of_an_ideal_solar_cell_0.5_μm_thick_by_direct_absorption_percent": 0.1}, "structure": {"cell": {"a": 8.078}, "sites": [["Sr", "8c", 0.25, 0.25, 0.25], ["Pt", "4a", 0, 0, 0], ["Zr", "4b", 0.5, 0.5, 0.5], ["O", "24e", 0.246, 0, 0]], "relaxed_in": "r²SCAN", "starting_structure": "a calculated one from the Alexandria database"}, "ground_state": {"method": "r²SCAN", "program": "dft", "energy_above_hull_meV_per_atom": 0, "magnetic_order": "none"}, "notes_on_the_results": {"notes": ["Every transition is moved up by 1.33 eV, which makes the least direct gap 3.59 eV, as in HSE06. That is also its band gap.", "The transition across r²SCAN's least direct gap, at X, is forbidden or nearly so: its Kane energy 2|p|²/m is under 0.01 eV. The first transition at that point whose mean Kane energy is 1 eV or more lies 2.03 eV higher.", "Direct absorption that is under 1 per μm, but can still matter in a thick piece, begins at the least direct gap of 3.59 eV.", "Up to 11 eV, the mean ε₂, smoothed, has peaks of 1.3 at 5.1 eV, 8.9 at 6.6 eV and 8.1 at 7.7 eV.", "Spin–orbit coupling, which is left out, narrows the least direct gap by 0.09 eV, and may move the onsets by as much."]}, "run_times": {"this_property": ["HSE06 single point (10 atoms, 4×4×4 k-mesh): 8 s on 16 vCPUs (AMD EPYC).", "r²SCAN single point with independent-particle optics, 2 runs (10 atoms, 5×5×5 k-mesh): 6 s (1 k-point for the optics, 35 empty bands) and 37 s (50 empty bands) on 4 vCPUs (AMD EPYC).", "Together these used 5.0 vCPU-minutes."]}}